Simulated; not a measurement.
{"formula": "TlAgSnS3", "space_group": "Pnma", "property": "orbital make-up of the electronic states", "method": {"name": "r²SCAN, with Löwdin's projections of the states", "program": "our DFT code", "known_error": "In our tests on 61 crystals, our DFT code and VASP agreed within 0.05 eV on a centre and 1 point on a share nine times in ten, but another choice of orbitals often changes a share by 10 to 60% of itself, and typically moves a centre by 0.1 eV, or by 0.3 for an early metal's d and 0.7 for a metal's p."}, "notes": ["Our DFT code projects the states on free atoms' orbitals, made orthogonal by Löwdin's method, and our own script averages over energy, so counts and shares are approximate.", "A shell's centre is the mean energy of the middle 80% of its filled states, over all its element's atoms, and its marks are the means around their 10% and 90% points. Its count includes its share of the bonds, so a formally empty shell has one too.", "Energies are from the valence-band top, and states are counted down to −12 eV, or −17 for Tl 6s, Tl 6p, Sn 5s, Sn 5p and S 3p. A shell may have gaps between its marks, so its centre is a mean and needn't be a level. Weight in a distant band can pull a mark far out, and the centre too.", "The shares of the highest filled and the lowest empty state are means over any states that are degenerate with them. Those within 0.3 eV can differ, since a flatter band nearby can outweigh that state.", "The rest of the states lies in shells that aren't named, such as most elements' outer s, or in no orbital, as between the atoms. Most metals' empty p shells aren't projected on, so their neighbours' counts and shares take in part of that weight.", "These states are calculated without spin–orbit coupling, which would split Sn 5p and Tl 6p.", "The remaining notes are on the crystal's structure and ground state.", "r²SCAN puts Cu's and Ag's filled d levels too high, so such a compound's gap is typically 0.6 to 1.1 eV too narrow, and can close."], "structure": {"cell": {"a": 14.15, "b": 3.83, "c": 10.599}, "sites": [["Tl", "4c", 0.1497, 0.25, 0.0244], ["Ag", "4c", 0.3087, 0.25, 0.2701], ["Sn", "4c", 0.4551, 0.25, 0.8564], ["S", "4c", 0.1059, 0.25, 0.5072], ["S", "4c", 0.3038, 0.25, 0.735], ["S", "4c", 0.4799, 0.25, 0.2857]], "relaxed_in": "r²SCAN", "starting_structure": "a calculated one from the Open Quantum Materials Database"}, "values": {"filled_shells": {"Tl 6s": {"electrons_per_atom": 1.9, "centre_eV": -4.68, "lower_mark_eV": -6.3, "upper_mark_eV": -1.2}, "Tl 6p": {"electrons_per_atom": 1.0, "centre_eV": null, "lower_mark_eV": null, "upper_mark_eV": -1.2}, "Ag 4d": {"electrons_per_atom": 9.8, "centre_eV": -3.57, "lower_mark_eV": -4.7, "upper_mark_eV": -1.8}, "Sn 5s": {"electrons_per_atom": 1.2, "centre_eV": -8.31, "lower_mark_eV": -14.0, "upper_mark_eV": -5.4}, "Sn 5p": {"electrons_per_atom": 2.0, "centre_eV": null, "lower_mark_eV": null, "upper_mark_eV": -2.5}, "S 3p": {"electrons_per_atom": 4.7, "centre_eV": -2.84, "lower_mark_eV": -5.9, "upper_mark_eV": -0.9}}, "shares_within_0.3_eV_of_the_valence_band_top_percent": {"S 3p": 69, "Ag 4d": 22, "Tl 6p": 3, "Tl 6s": 3, "Sn 5p": 1, "the rest": 3}, "shares_within_0.3_eV_of_the_conduction_band_bottom_percent": {"S 3p": 46, "Sn 5s": 30, "Tl 6p": 11, "Ag 4d": 2, "Sn 5p": 2, "the rest": 9}, "shares_of_the_highest_filled_state_percent": {"S 3p": 74, "Ag 4d": 23, "Tl 6p": 1, "the rest": 1}, "shares_of_the_lowest_empty_state_percent": {"S 3p": 44, "Sn 5s": 32, "Tl 6p": 8, "Ag 4d": 2, "Sn 5p": 2, "the rest": 12}}, "ground_state": {"method": "r²SCAN", "program": "our DFT code", "energy_above_hull_meV_per_atom": 1, "magnetic_order": "none"}, "notes_on_the_results": {"notes": ["Part of Tl 6p lies far down, among the s bands, which pull its lower mark down to −12.9 eV, and can pull its centre too, which comes out at −4.18 eV, so neither is given as a value.", "Part of Sn 5p lies far down, among the s bands, which pull its lower mark down to −13.3 eV, and can pull its centre too, which comes out at −6.35 eV, so neither is given as a value."]}, "run_times": {"this_property": ["Our DFT code, r²SCAN single point with density of states (24 atoms, 63 k-points, 360-point k-mesh for the density of states): 77 s on 16 vCPUs (Intel Xeon)."]}}